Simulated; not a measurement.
{"subject": "A step of wet etching: the Si–Si bond of Si(OH)₃–SiH₂F, attacked in water by HO₂⁻, as an oxidant, with 3 further water molecules", "context": "The cluster is a free molecule that stands for one site of silicon, with no lattice to hold it. The etchant is met in the SC-1 clean. Clusters and etchants are crossed systematically, so this needn't be a workable etch, and one step's rate isn't a film's etch rate.", "cluster_smiles": "O[Si:1](O)(O)[SiH2:2]F", "etchant_smiles": "[O-:3][OH:4]", "numbered_atoms": "1 is the centre, 2 leaves it, and 3 or an atom like it attacks, and parts from 4. Protons on N, O, S and halogens are free to move, so the names are of the starting forms.", "total_charge": -1, "method": {"search": "A learned potential (OrbMol-v2), with a correction for the solvent that we fitted to DFT, searched at random for the complexes, intermediates and saddles, with protons passing directly or by way of the other molecules. It kept only paths on which the named etchant breaks the named bond, though a water may bind the centre too, and which leave the cluster's other bonds whole. So an attack by another of the molecules, on another bond or on a capping group may be faster. Most of that search ran on a quicker network that we taught to copy the potential, which then refined the lowest. All structures are closed shells, so no path by way of radicals, or of the solid's own electrons and holes, was searched.", "structures_and_vibrations": "B3LYP-D4 in PySCF, in a C-PCM continuum of water with SMD's radii (but at least 2 Å for metals), then converged the lowest candidates, followed each saddle downhill to both its ends by relaxations in short steps, and gave the vibrations, by differences of its forces. Its basis is def2-SVP on H to F, and def2-TZVP on heavier atoms without the main groups' f functions, with diffuse functions on N, chalcogens and halogens. Every structure, vibration and energy here is from DFT or beyond. ", "energies": "Final energies are single points by PySCF, in the def2-TZVPD basis with density fitting, in SMD's continuum of water at 25 °C, with SMD18's radii for Br and I and at least 2 Å for each metal. Elements past Kr have def2's scalar-relativistic core potentials, and there is no other relativity, no spin–orbit coupling and no counterpoise correction. The second continuum is C-PCM, with 1.2 times the van der Waals radii (1.32 Å for H, and at least 2.4 Å for metals) and no surface tensions. The values in a vacuum are on the same structures. There most ions with two or more negative charges don't bind their last electrons, which only the basis holds in. CCSD(T) is a composite estimate of its basis limit in a vacuum, with ωB97M-V's solvation energy added: Hartree–Fock in quadruple zeta, MP2's correlation extrapolated from triple and quadruple zeta (both by PySCF), and Psi4's DLPNO-CCSD(T) less its local MP2 in triple zeta, with its normal cut-offs, but for a tight one on pairs and looser ones on triples. The bases are jun-cc-pV(n+d)Z for H, B to F and Al to Cl, cc-pwCVnZ for the d block, and aug-cc-pwCVnZ less its highest diffuse shell for the heavier p block, with core potentials from Cu on. The d block's outer cores and the heavier p block's d shells are correlated, and other cores are frozen. On 14 small reactions of ours, the local approximation was 0.014 eV (0.6% of their mean size) from canonical CCSD(T) on average, and at most 0.04 eV (3%), and bound every complex a little too weakly.", "charges_and_bond_orders": "Charges, Wiberg's bond orders (both in intrinsic atomic orbitals) and frontier levels are ωB97M-V's in SMD. Atoms are numbered by their lines in that point's own structure, and angles are in degrees.", "free_energies": "A free energy adds to each method's energy the zero-point and thermal terms of a rigid rotor and harmonic oscillator, with Grimme's free-rotor entropy for soft modes, at 1 mol/L. Each state is the lowest arrangement that was found for it, with no symmetry number or entropy of conformers, so values are for one bond. Changes of conformer and of hydrogen bonds, the moves of protons away from an intermediate's centre or within the reactants' and products' complexes, and a metal's uptake of water are all taken to be fast.", "barriers_and_rates": "The barrier is the largest rise in free energy along the path, from the separate reactants, their complex, or any intermediate that is reached before that rise's top. B3LYP-D4, with estimated thermal terms, judges which minima off the path are so reached. But where such a minimum seemed deep enough to raise the barrier, and its way in lay within about 30 kJ/mol of that top, ωB97M-V at 25 °C settles it for all methods. Every method's barrier is along the path that is lowest by ωB97M-V, which needn't be its own lowest. Rates are Eyring's, with no tunnelling or recrossing. The continuum is that of pure water at 25 °C at every temperature, which is a rough stand-in for a hot or concentrated bath, and its own entropy is counted in the energy. Bringing molecules together costs a gas's entropy here, so a barrier from the separate reactants probably grows too fast with temperature, by roughly 15 kJ/mol in 100 K, and these rates give no reliable activation energy."}, "known_errors": "These calculations missed their check against measurements, in every method. On 31 measured rates of molecules in water, ωB97M-V's barriers are 13 kJ/mol (17%) off on average, which is over a hundredfold in rate. It orders 49 of 53 clearly different pairs of molecules' rates rightly, but its differences are about as far off as the measured ones are large. Against 19 etch rates of Si, Ge and their compounds, each taken as one site's barrier, it's 27 kJ/mol (30%) off, and orders only 16 of 21 clear pairs rightly, so it doesn't predict selectivities. Its 22 activation energies are 30 kJ/mol (51%) too low on average. No molecule tested an oxidation, fluoride's attack on Si, or any bond of Si or Ge but Si–O, and nothing tested HfO₂, ZrO₂, a low-k film or any III–V compound but AlN. For Si–Si and Si–H bonds, ωB97M-V's barriers are 4 kJ/mol (5%) off on average against five etch rates of silicon, in baths with no oxidant. In our oxidations by peroxides, ωB97M-V is on average 14 kJ/mol (about 12% of the barrier) above CCSD(T) at 100 highest saddles whose O–O is over 1.7 Å, by up to 49, but on average level with it at 292 shorter ones. So a barrier with a long O–O is probably too high, and its choice between two mechanisms with unlike O–O lengths is unreliable. The products' complex is the lowest oxidised form that was found, which may lie further steps beyond the last saddle. In our own tests, three new searches in place of the one, with an earlier and less thorough way of following them up, moved 102 barriers by 4 kJ/mol (6%) on average, 13 of them by over 10, and by at most 26. Converging and vibrating the structures again in a triple-zeta basis on every atom moved 21 smaller cases' barriers by 1.2 kJ/mol (1.4%) on average, and by at most 4. The forces leave out the grid's response. Adding it, on a finer grid, moved 34 structures' free energies by 0.3 kJ/mol on average (0.4% of a typical barrier), and by at most 3.", "separate_reactants": {"about": "The zero of every level is the cluster alone at 1 mol/L, and the etchant together with its waters at 1 mol/L, each in the continuum. The etchant's waters are arranged as in a further search, for forms with fewer hydrogen bonds, whose softer vibrations lower the free energy. ", "cluster": {"centre": "Si2", "centre's_charge": 1.54, "centre's_neighbours": [{"atoms": "Si2–Si5", "group": "SiH₂(F), which leaves", "length_ang": 2.346, "bond_order": 0.87, "charge": 0.83}, {"atoms": "Si2–O1", "group": "OH", "length_ang": 1.644, "bond_order": 0.74, "charge": -0.91, "hydrogen_bonds_accepted": 0, "angle_from_the_leaving_atom": 114}, {"atoms": "Si2–O3", "group": "OH", "length_ang": 1.644, "bond_order": 0.74, "charge": -0.91, "hydrogen_bonds_accepted": 0, "angle_from_the_leaving_atom": 113}, {"atoms": "Si2–O4", "group": "OH", "length_ang": 1.642, "bond_order": 0.76, "charge": -0.91, "hydrogen_bonds_accepted": 0, "angle_from_the_leaving_atom": 103}], "highest_filled_eV": -10.159, "lowest_empty_eV": 0.676}, "etchant_with_its_waters": {"molecules": "HO₂⁻ + 3 H₂O", "highest_filled_eV": -8.871, "imaginary_modes_counted_as_real_per_cm": ["54i"]}}, "mechanism": "oxidation in several steps", "lowest_path_found": [{"point": "the reactants' complex", "molecules": "Si₂H₄O₃F⁻ + H₂O₂ + 3 H₂O", "free_energy_at_25_C_kJ_per_mol": {"ωB97M-V": -3.0, "PBE0-D3(BJ)": -5.4, "r²SCAN-D4": -10.3, "LC-ωPBE-D3(BJ)": 2.9, "CCSD(T)": 3.2, "ωB97M-V in C-PCM": -9.0}, "energy_without_thermal_terms_by_ωB97M-V_kJ_per_mol": -91.9, "centre": "Si2", "centre's_charge": 1.51, "centre's_neighbours": [{"atoms": "Si2–Si5", "group": "SiH₂(F), which leaves", "length_ang": 2.364, "bond_order": 0.83, "charge": 0.73}, {"atoms": "Si2–O1", "group": "O", "length_ang": 1.597, "bond_order": 0.93, "charge": -1.08, "hydrogen_bonds_accepted": 2, "angle_from_the_leaving_atom": 112}, {"atoms": "Si2–O3", "group": "OH", "length_ang": 1.674, "bond_order": 0.69, "charge": -0.93, "hydrogen_bonds_accepted": 0, "angle_from_the_leaving_atom": 108}, {"atoms": "Si2–O4", "group": "OH", "length_ang": 1.658, "bond_order": 0.72, "charge": -0.95, "hydrogen_bonds_accepted": 0, "angle_from_the_leaving_atom": 107}]}, {"point": "saddle 1", "what": "Between the two ends of its descents, Si5–O7 forms and H13 moves from O7 to O3.", "unstable_mode_per_cm": "798i", "that_mode_mostly_changes": ["O7–H13", "O3–H13"], "free_energy_at_25_C_kJ_per_mol": {"ωB97M-V": 5.6, "PBE0-D3(BJ)": 1.5, "r²SCAN-D4": -6.2, "LC-ωPBE-D3(BJ)": 9.8, "CCSD(T)": 14.0, "ωB97M-V in C-PCM": -2.3}, "energy_without_thermal_terms_by_ωB97M-V_kJ_per_mol": -71.3, "centre": "Si2", "centre's_charge": 1.51, "centre's_neighbours": [{"atoms": "Si2–Si5", "group": "SiH₂(F)(O), which leaves", "length_ang": 2.358, "bond_order": 0.85, "charge": 0.75}, {"atoms": "Si2–O1", "group": "OH", "length_ang": 1.658, "bond_order": 0.73, "charge": -0.91, "hydrogen_bonds_accepted": 0, "angle_from_the_leaving_atom": 115}, {"atoms": "Si2–O3", "group": "OH", "length_ang": 1.63, "bond_order": 0.8, "charge": -0.99, "hydrogen_bonds_accepted": 1, "angle_from_the_leaving_atom": 103}, {"atoms": "Si2–O4", "group": "OH", "length_ang": 1.652, "bond_order": 0.73, "charge": -0.94, "hydrogen_bonds_accepted": 0, "angle_from_the_leaving_atom": 113}], "other_changing_bonds": [{"atoms": "O3–H13", "length_ang": 1.179, "bond_order": 0.45}, {"atoms": "Si5–O7", "length_ang": 2.382, "bond_order": 0.2}, {"atoms": "O7–H13", "length_ang": 1.253, "bond_order": 0.39}]}, {"point": "intermediate 1", "what": "an intermediate with the bond whole", "molecules": "Si₂H₆O₅F⁻ + 3 H₂O", "free_energy_at_25_C_kJ_per_mol": {"ωB97M-V": -29.3, "PBE0-D3(BJ)": -28.6, "r²SCAN-D4": -33.3, "LC-ωPBE-D3(BJ)": -23.5, "CCSD(T)": -20.4, "ωB97M-V in C-PCM": -38.1}, "energy_without_thermal_terms_by_ωB97M-V_kJ_per_mol": -118.7, "centre": "Si2", "centre's_charge": 1.47, "centre's_neighbours": [{"atoms": "Si2–Si5", "group": "SiH₂(F)(O), which leaves", "length_ang": 2.352, "bond_order": 0.86, "charge": 0.81}, {"atoms": "Si2–O1", "group": "OH", "length_ang": 1.662, "bond_order": 0.7, "charge": -0.93, "hydrogen_bonds_accepted": 1, "angle_from_the_leaving_atom": 112}, {"atoms": "Si2–O3", "group": "OH", "length_ang": 1.662, "bond_order": 0.72, "charge": -0.92, "hydrogen_bonds_accepted": 0, "angle_from_the_leaving_atom": 113}, {"atoms": "Si2–O4", "group": "OH", "length_ang": 1.652, "bond_order": 0.75, "charge": -0.95, "hydrogen_bonds_accepted": 0, "angle_from_the_leaving_atom": 112}]}, {"point": "saddle 2", "what": "Between the two ends of its descents, Si2–O7 forms, Si2–Si5 breaks, O7–O8 breaks, H12 moves from O1 to O9, H22 moves from O9 to O11 and H23 moves from O11 to O8.", "unstable_mode_per_cm": "258i", "that_mode_mostly_changes": ["O7–O8", "Si2–O7"], "free_energy_at_25_C_kJ_per_mol": {"ωB97M-V": 4.2, "PBE0-D3(BJ)": -1.5, "r²SCAN-D4": -27.1, "LC-ωPBE-D3(BJ)": 25.9, "CCSD(T)": 2.3, "ωB97M-V in C-PCM": -3.9}, "energy_without_thermal_terms_by_ωB97M-V_kJ_per_mol": -76.9, "centre": "Si2", "centre's_charge": 1.45, "centre's_neighbours": [{"atoms": "Si2–Si5", "group": "SiH₂(F)(O), which leaves", "length_ang": 2.441, "bond_order": 0.7, "charge": 0.95}, {"atoms": "Si2–O1", "group": "OH", "length_ang": 1.667, "bond_order": 0.71, "charge": -0.96, "hydrogen_bonds_accepted": 0, "angle_from_the_leaving_atom": 114}, {"atoms": "Si2–O3", "group": "OH", "length_ang": 1.664, "bond_order": 0.72, "charge": -0.95, "hydrogen_bonds_accepted": 0, "angle_from_the_leaving_atom": 117}, {"atoms": "Si2–O4", "group": "OH", "length_ang": 1.675, "bond_order": 0.7, "charge": -0.93, "hydrogen_bonds_accepted": 0, "angle_from_the_leaving_atom": 110}, {"atoms": "Si2–O7", "group": "O(O)(Si)", "length_ang": 2.6, "bond_order": 0.12, "charge": -0.58, "hydrogen_bonds_accepted": 0, "angle_from_the_leaving_atom": 40}], "other_changing_bonds": [{"atoms": "O7–O8", "length_ang": 1.576, "bond_order": 0.84}]}, {"point": "the products' complex", "molecules": "Si₂H₆O₅F⁻ + 3 H₂O", "free_energy_at_25_C_kJ_per_mol": {"ωB97M-V": -600.3, "PBE0-D3(BJ)": -574.7, "r²SCAN-D4": -593.5, "LC-ωPBE-D3(BJ)": -584.6, "CCSD(T)": -603.7, "ωB97M-V in C-PCM": -612.9}, "energy_without_thermal_terms_by_ωB97M-V_kJ_per_mol": -695.0, "centre": "Si2", "centre's_charge": 1.92, "centre's_neighbours": [{"atoms": "Si2–Si5", "group": "SiH₂(F)(O)(O), which leaves", "length_ang": 3.159, "bond_order": 0, "charge": 1.4}, {"atoms": "Si2–O1", "group": "OH", "length_ang": 1.643, "bond_order": 0.74, "charge": -0.95, "hydrogen_bonds_accepted": 0}, {"atoms": "Si2–O3", "group": "OH", "length_ang": 1.639, "bond_order": 0.75, "charge": -0.95, "hydrogen_bonds_accepted": 0}, {"atoms": "Si2–O4", "group": "OH", "length_ang": 1.634, "bond_order": 0.76, "charge": -0.94, "hydrogen_bonds_accepted": 0}, {"atoms": "Si2–O7", "group": "O(Si)", "length_ang": 1.618, "bond_order": 0.74, "charge": -1.03, "hydrogen_bonds_accepted": 0}]}], "barrier": {"at_25_C_kJ_per_mol": {"ωB97M-V": 33.5, "PBE0-D3(BJ)": 27.1, "r²SCAN-D4": 6.2, "LC-ωPBE-D3(BJ)": 49.5, "CCSD(T)": 22.7, "ωB97M-V in C-PCM": 34.2}, "range_over_the_methods_kJ_per_mol": 43.3, "that_range_as_percent_of_ωB97M-V's_barrier": 129, "by_ωB97M-V_it_runs": "from intermediate 1 to saddle 2", "its_parts_by_ωB97M-V_kJ_per_mol": {"energy_in_a_vacuum": 41.5, "the_continuum": 0.3, "zero_point_energy": -6.7, "thermal_enthalpy": 0.7, "minus_T_times_entropy": -2.2}, "the_same_rise_by_the_structures'_B3LYP-D4_kJ_per_mol": 29.3}, "rates": [{"celsius": 25, "barrier_by_ωB97M-V_kJ_per_mol": 33.5, "log10_of_the_rate_per_second_with_1_mol_per_L_of_etchant": {"ωB97M-V": 6.9, "PBE0-D3(BJ)": 8.0, "r²SCAN-D4": 11.7, "LC-ωPBE-D3(BJ)": 4.1, "CCSD(T)": 8.8, "ωB97M-V in C-PCM": 6.8}}, {"celsius": 80, "barrier_by_ωB97M-V_kJ_per_mol": 33.3, "log10_of_the_rate_per_second_with_1_mol_per_L_of_etchant": {"ωB97M-V": 7.9, "PBE0-D3(BJ)": 8.9, "r²SCAN-D4": 11.9, "LC-ωPBE-D3(BJ)": 5.6, "CCSD(T)": 8.9, "ωB97M-V in C-PCM": 7.8}}], "net_reaction": {"about": "That bond's reaction with the neutral reagent, between separate molecules in the continuum with no explicit water, each at 1 mol/L but for water, which is pure. The path's own products may differ from these, as by taking up water. Against eight measured equilibria, ωB97M-V's net reactions are 28 kJ/mol (109%) too favourable for the four in which HF replaces a borate's OH, and 6 (47%) off on average for the rest.", "smiles": "OO + O[Si](O)(O)[SiH2]F >> O + O[Si](O)(O)O[SiH2]F", "free_energy_at_25_C_kJ_per_mol": {"ωB97M-V": -582.2, "PBE0-D3(BJ)": -556.6, "r²SCAN-D4": -573.4, "LC-ωPBE-D3(BJ)": -569.8, "CCSD(T)": -593.9, "ωB97M-V in C-PCM": -584.1}, "energy_without_thermal_terms_by_ωB97M-V_kJ_per_mol": -600.5}, "other_saddles_or_held_points": {"about": "These are the structures' own B3LYP-D4 energies, with no thermal terms, above the reactants' complex. None is on the paths above.", "list": [{"between": ["intermediate 1", "an adduct"], "is_a_saddle": true, "energy_kJ_per_mol": 33.2, "changing_bonds_ang": ["Si–O 2.12", "Si–O 2.33"]}, {"between": ["the products' complex", "an adduct"], "is_a_saddle": true, "energy_kJ_per_mol": 36.1, "changing_bonds_ang": ["Si–Si 2.39", "Si–O 2.21", "Si–O 3.67", "O–O 1.54"]}]}, "starts_in_the_search": 8307, "series": ["Si(OH)₃ bound to a substituted Si, in which what changes is the group that leaves", "Si(OH)₃–SiH₂F with each etchant"], "structures_ang": {"the separate cluster": ["O 0.742 -1.459 -1.174", "Si 0.219 -0.601 0.128", "O -0.886 -1.644 0.756", "O 1.424 -0.220 1.176", "Si -0.684 1.492 -0.430", "F -1.944 1.254 -1.452", "H 1.444 -1.086 -1.727", "H -1.352 -1.399 1.570", "H 1.987 -0.911 1.560", "H -1.230 2.214 0.743", "H 0.280 2.358 -1.150"], "the reactants' complex": ["O 0.718 1.155 1.297", "Si 1.430 0.945 -0.117", "O 2.860 1.803 -0.253", "O 0.610 1.546 -1.426", "Si 1.894 -1.332 -0.554", "F 3.113 -1.292 -1.701", "O -0.009 -1.795 1.135", "O 0.133 -1.080 2.381", "O -2.293 -0.693 0.240", "O -1.494 0.028 -2.282", "O -1.847 1.697 1.358", "H -0.846 1.569 1.320", "H 3.426 1.808 0.533", "H -0.162 1.017 -1.749", "H 0.859 -2.124 -1.265", "H 2.534 -2.124 0.525", "H 0.399 -0.148 2.037", "H -3.156 -1.072 0.464", "H -0.893 -1.476 0.795", "H -1.851 -0.317 -1.429", "H -1.136 -0.751 -2.736", "H -2.253 0.206 0.675", "H -2.037 2.429 0.754"], "saddle 1": ["O 3.451 0.438 -0.302", "Si 1.795 0.392 -0.341", "O 1.159 -0.749 0.633", "O 1.429 1.932 0.132", "Si 0.878 -0.153 -2.445", "F 1.843 0.712 -3.528", "O -0.499 -1.431 -0.980", "O -1.694 -0.673 -0.644", "O -1.303 1.957 0.090", "O -0.203 -0.313 2.893", "O -2.305 -1.666 1.790", "H 3.923 -0.388 -0.489", "H 0.301 -1.184 -0.048", "H 0.452 2.091 0.157", "H -0.447 0.392 -2.817", "H 1.125 -1.530 -2.937", "H -1.986 -1.084 0.217", "H -1.660 2.508 -0.623", "H -1.465 1.026 -0.204", "H -0.397 0.635 2.952", "H 0.362 -0.410 2.076", "H -1.609 -1.161 2.284", "H -3.150 -1.341 2.134"], "intermediate 1": ["O 0.565 1.367 1.355", "Si 1.361 0.963 -0.047", "O 2.777 1.824 0.082", "O 0.545 1.580 -1.344", "Si 1.690 -1.360 -0.220", "F 2.927 -1.128 -1.464", "O 0.284 -1.740 0.984", "O 0.539 -1.242 2.327", "O -2.116 -0.913 0.279", "O -1.574 0.116 -2.189", "O -2.104 1.655 1.191", "H -0.409 1.564 1.288", "H 3.492 1.573 -0.522", "H -0.222 1.052 -1.691", "H 0.852 -2.169 -1.154", "H 2.664 -2.023 0.692", "H 0.492 -0.263 2.202", "H -2.782 -1.591 0.464", "H -1.231 -1.285 0.579", "H -1.836 -0.340 -1.351", "H -1.291 -0.594 -2.784", "H -2.244 0.731 0.865", "H -2.380 2.226 0.458"], "saddle 2": ["O 1.478 1.066 1.225", "Si 1.048 -0.493 1.627", "O 2.035 -1.554 0.809", "O 1.622 -0.701 3.186", "Si -1.355 -0.918 1.554", "F -3.027 -1.120 1.092", "O -0.896 -0.690 -0.088", "O -1.976 -0.747 -1.234", "O 1.098 1.635 -1.448", "O 1.989 -0.948 -1.890", "O -1.546 1.812 -2.022", "H 1.308 1.338 0.292", "H 2.026 -1.438 -0.172", "H 1.118 -0.277 3.896", "H -1.308 -2.255 2.222", "H -1.702 0.194 2.497", "H -2.777 -0.906 -0.691", "H 1.288 -1.428 -2.356", "H 1.578 2.372 -1.853", "H -1.996 2.409 -1.405", "H 1.661 -0.019 -1.828", "H 0.140 1.768 -1.679", "H -1.808 0.899 -1.735"], "the products' complex": ["O -0.186 1.335 -1.743", "Si -0.585 1.425 -0.152", "O -2.202 1.270 0.069", "O -0.166 2.913 0.379", "Si 1.200 -1.037 0.702", "F 2.488 -0.035 1.478", "O 0.182 0.280 0.694", "O -2.667 -1.395 0.391", "O -0.605 -1.222 -2.579", "O -0.092 -2.060 -0.072", "O 2.360 2.652 1.359", "H -0.351 0.451 -2.163", "H -2.494 0.331 0.203", "H 0.763 2.954 0.727", "H 2.126 -1.234 -0.443", "H 1.231 -1.897 1.913", "H -2.905 -1.616 1.303", "H -1.542 -1.388 -2.760", "H -0.439 -1.622 -1.680", "H 0.111 -3.008 -0.058", "H -1.727 -1.706 0.283", "H 2.439 1.668 1.393", "H 3.060 2.940 0.753"]}, "run_times": ["search by a learned potential (OrbMol-v2) plus a model of solvation, 4 runs (11 to 23 atoms): 45 to 1,544 s each on 16 vCPUs (AMD EPYC, Intel Xeon).", "convergence of saddles, with the descents to their ends, by B3LYP-D4 in C-PCM water, in PySCF, 4 runs (23 atoms): 464 to 943 s each on 8 vCPUs (AMD EPYC).", "relaxation of the lowest candidates by B3LYP-D4 in C-PCM water, in PySCF, 3 runs (23 atoms): 314 to 367 s each on 8 vCPUs (AMD EPYC, Intel Xeon).", "vibrations by B3LYP-D4 in C-PCM water, in PySCF, 5 runs (23 atoms): 519 to 694 s each on 16 vCPUs (AMD EPYC).", "def2-TZVPD single points in PySCF, in four functionals in SMD water, and in ωB97M-V also in C-PCM and a vacuum, 12 runs (3 to 23 atoms): 18 to 1,481 s each on 4 vCPUs (AMD EPYC, Intel Xeon).", "relaxation of the lowest candidates by B3LYP-D4 in C-PCM water, in PySCF, 5 runs (3 to 12 atoms): 17 to 294 s each on 4 vCPUs (AMD EPYC, Intel Xeon).", "vibrations by B3LYP-D4 in C-PCM water, in PySCF, 5 runs (3 to 12 atoms): 7 to 275 s each on 4 vCPUs (AMD EPYC, Intel Xeon).", "search by a learned potential (OrbMol-v2) plus a model of solvation, 2 runs (3 to 4 atoms): 10 to 60 s each on 4 vCPUs (AMD EPYC)."]}